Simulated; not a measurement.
{"formula": "BaMgTe2", "space_group": "Pnma", "property": "point defect", "of": {"defect": "Te vacancy", "site": ["Te", "4c", 0.1259, 0.25, 0.7535]}, "method": {"name": "HSE06 supercell at one k-point, with the atoms held where r²SCAN+rVV10 left them after a search in PBEsol, and corrected for its size", "program": "VASP 6.6.1, with our DFT code for the band gap and the permittivities, and pydefect 0.10.1 for the correction", "known_error": "Seven anion vacancies' levels were 0.5 eV from measured ones on average."}, "notes": ["The remaining notes are on the crystal's structure and ground state.", "The gap in r²SCAN+rVV10 is typically 20 to 30% too narrow, by our tests.", "With spin–orbit coupling a gap in r²SCAN+rVV10 is usually too narrow, so it needn't be nearer the real one than the gap without."], "caution": "Some of these results are doubtful; see the notes after them.", "structure": {"cell": {"a": 8.009, "b": 4.632, "c": 14.987}, "sites": [["Ba", "4c", 0.1248, 0.25, 0.1408], ["Mg", "4c", 0.4112, 0.25, 0.8927], ["Te", "4c", 0.1259, 0.25, 0.7535], ["Te", "4c", 0.2201, 0.25, 0.4765]], "relaxed_in": "r²SCAN+rVV10", "starting_structure": "a calculated one from the Alexandria database"}, "values": {"host_band_gap_eV": 1.95, "stable_charges": null, "transition_levels": [{"charges": "+2/0", "above_valence_band_eV": null, "below_conduction_band_eV": null}]}, "ground_state": {"method": "r²SCAN+rVV10", "program": "our DFT code", "energy_above_hull_meV_per_atom": 37, "magnetic_order": "none"}, "notes_on_the_results": {"notes": ["Charges from +2 to 0 were calculated, in a supercell of 64 atoms whose images lie 12.2 Å apart. There, at one mean-value k-point, away from Γ, VASP relaxed eight defect structures with PBEsol, and then, with r²SCAN+rVV10, the best at each charge that the defect held. A relaxation stops, often at its first step in the second functional, once it is predicted to gain under 4 meV more in the first or 8 meV in the second, and that gain is counted. One that runs out of steps may have up to 50 meV left. The size correction (after Kumagai and Oba) uses a static permittivity of 11 to 25 by axis. Of two sites it is on the one that is lowest at a charge of +2, by 0.60 eV in PBEsol. Its other charges were started only there, and on another site its levels may differ.", "VASP then ran HSE06 on two of the defect's structures and on the perfect cell, with the atoms held. Those are the states that were stable in r²SCAN or might become so, and the hybrid hasn't tested any other charge. The valence-band top is the perfect cell's highest level, moved by r²SCAN's step from its k-point to the true top, and the gap of 1.9 eV is HSE06's by our DFT code. These values leave out spin–orbit coupling, which narrows the ground state's gap by 0.12 eV.", "As the Fermi level rises through the gap, the defect's charge seems to go from +2 to 0. (+2/0) isn't settled: at a charge of +1, the search for a trapped electron found only one that has at most a quarter of its orbital on any one atom, and whose depth this method can't give. Such a carrier can still be a small polaron that one atom shares with its neighbours. By r²SCAN or r²SCAN+rVV10, with the self-interaction taken out, most that we examined had over two thirds of their orbital on seven atoms. Whatever that state's energy, the charges +2 and 0 cross 1.40 eV above the valence-band top and 0.55 eV below the conduction-band bottom. The charge of 0 may not be stable at all, since the state at a charge of +1 may lie lower. No negative state was found to be stable in the gap.", "Counting from the valence-band top, the study from r²SCAN+rVV10's energies, in the same gap, has (+2/0) unsettled at 1.37 eV. Not all of that study's levels are settled.", "At a charge of +2, its 2 nearest Mg (at first 2.79 to 3.09 Å away) move about 0.45 Å outwards. At a charge of 0, its 2 nearest Mg (at first 2.79 to 3.09 Å away) move by up to 0.3 Å outwards and 0.5 Å inwards.", "No run was made at a negative charge, since the search stops where PBEsol shows no level of the defect's own for more electrons, so such a state isn't ruled out."]}, "run_times": {"this_property": ["Our DFT code, r²SCAN single point, 2 runs (16 atoms): 25 s (24 k-points) and 34 s (72 k-points) on 4 vCPUs (Intel Xeon).", "Our DFT code, r²SCAN single point with band energies (16 atoms, 24 k-points, bands at 86 k-points): 40 s on 4 vCPUs (Intel Xeon 6975P-C).", "Our DFT code, r²SCAN single point with band energies (16 atoms, 24 k-points, bands at 7 k-points): 5 s on 16 vCPUs (AMD EPYC).", "Our DFT code, HSE06 single point (16 atoms, 30 k-points): 90 s on 32 vCPUs (AMD EPYC).", "Our DFT code, r²SCAN single point with band energies (16 atoms, 32 k-points, bands at 4 k-points): 21 s on 4 vCPUs (AMD EPYC).", "Our DFT code, r²SCAN DFPT Γ-point phonons, permittivity and Born charges with their ground state (16 atoms, 30 k-points, further k-points of its own for the field's response): 86 s on 16 vCPUs (AMD EPYC).", "pydefect, finite-size charge corrections, 13 runs: 2 to 7 s each on 4 vCPUs, summing to 44 s.", "Its runs, timed or not, include those on the perfect crystal, and the semilocal search for the defect's structures."]}}